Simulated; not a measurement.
{"formula": "Rb2KSnBr5", "space_group": "Cmc2_1", "property": "Bader charges", "method": {"name": "r²SCAN+rVV10, with Bader's analysis of the density", "program": "our DFT code", "known_error": "In our tests on over 100 crystals, our DFT code's and VASP's mean charges of an element differed by 0.01 e in the median, and by about 0.3 e at most, in perchlorates, where our DFT code's match a calculation with all the electrons."}, "notes": ["Sites are numbered by element in the order of the structure's list, and are given only where an element's atoms differ by 0.05 e or more.", "A Bader charge is not an oxidation state: in a salt it's usually smaller, and in an alloy it also counts how the atoms share the space.", "Our own script averages the atoms' charges, and gives any maximum of the density on a bond between two like atoms of a non-metal or metalloid to those atoms.", "The values leave out spin–orbit coupling.", "The remaining notes are on the crystal's structure and ground state.", "The gap of a halide in r²SCAN+rVV10 is typically 25 to 35% too narrow, by our tests.", "With spin–orbit coupling a gap in r²SCAN+rVV10 is usually too narrow, so it needn't be nearer the real one than the gap without."], "caution": "The crystal's structure or ground state is in some doubt; see the notes after the results.", "values": {"mean_charges_e": {"Rb": 0.86, "K": 0.84, "Sn": 1.16, "Br": -0.74}, "charges_of_unlike_sites_e": {"Br1": -0.68, "Br2": -0.82, "Br3": -0.76, "Br4": -0.77, "Br5": -0.68}, "mean_basin_volumes_Å3": {"Rb": 29.9, "K": 22.8, "Sn": 23.5, "Br": 41.7}}, "structure": {"cell": {"a": 5.481, "b": 18.569, "c": 12.378}, "sites": [["Rb", "4a", 0, 0.1212, 0], ["Rb", "4a", 0, 0.1208, 0.3794], ["K", "4a", 0, 0.2185, 0.6784], ["Sn", "4a", 0, 0.4498, 0.218], ["Br", "4a", 0, 0.0386, 0.6614], ["Br", "4a", 0, 0.3043, 0.0279], ["Br", "4a", 0, 0.3083, 0.337], ["Br", "4a", 0, 0.3868, 0.6853], ["Br", "4a", 0, 0.5019, 0.9281]], "relaxed_in": "r²SCAN+rVV10", "starting_structure": "a calculated one from the Alexandria database"}, "ground_state": {"method": "r²SCAN+rVV10", "program": "our DFT code", "energy_above_hull_meV_per_atom": 54, "magnetic_order": "none"}, "notes_on_the_results": {"notes": ["The remaining notes are on the crystal's structure and ground state.", "The crystal's relaxation moved far from the starting structure."]}, "run_times": {"this_property": ["Our DFT code, r²SCAN+rVV10 single point with Bader charges (18 atoms, 81 k-points): 26 s on 16 vCPUs (Intel Xeon)."]}}